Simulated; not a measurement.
{"formula": "FeGa3", "space_group": "P4_2/mnm", "property": "vacancy", "of": {"defect": "Ga vacancy", "charge": 0}, "method": {"name": "r²SCAN supercell, relaxed in a fixed cell", "program": "dft", "known_error": "In 25 pure metals the vacancy's energy was 0.3 eV from the measured one on average and up to 1.1 eV off, and five vacancies other than O's in compounds with a gap were 0.2 to 1.1 eV too low; no alloy or metallic compound was checked, and of magnetic compounds only two oxides, whose O vacancies were 0.3 and 0.9 eV too high."}, "notes": ["Only the neutral defect was calculated, though in a crystal with a gap a charged one may cost less.", "An element's sites are numbered in the order in which the structure lists them.", "The remaining notes are on the crystal's structure and ground state.", "In an intermetallic compound, boride, carbide or silicide of a transition metal, the gap in r²SCAN can be too wide as well as too narrow."], "structure": {"cell": {"a": 6.185, "c": 6.495}, "sites": [["Fe", "4f", 0.157, 0.157, 0], ["Ga", "4c", 0, 0.5, 0], ["Ga", "8j", 0.3447, 0.3447, 0.2637]], "relaxed_in": "r²SCAN", "starting_structure": "a measured one from the Crystallography Open Database"}, "values": {"formation_energy_with_its_atom_put_in_its_element_eV": null, "element_as": null, "change_of_net_moment_muB": null}, "ground_state": {"method": "r²SCAN", "program": "dft", "energy_above_hull_meV_per_atom": 0, "magnetic_order": "none"}, "notes_on_the_results": {"notes": ["Its energy isn't settled. It changes the moments of atoms over 5.1 Å away by up to 0.8 μB, so either its own holes or electrons have settled far from it, or the whole supercell has turned magnetic. In a supercell of 64 atoms that repeats every 10.9 Å, the calculation gave 1.79 eV for the vacancy on Ga2, against α-Ga (space group Cmce). The cell's net moment changed by 3.00 μB. A lone vacancy's energy in this crystal may be very different, so nothing here counts as a value. A learned potential (PET-OMat) gave DFT its first guess."]}, "run_times": {"this_property": ["The learned potential PET-OMat, relaxations of a supercell with a vacancy (63 atoms, 2 defect positions): 37 s on 16 vCPUs (AMD EPYC).", "r²SCAN relaxation in a fixed cell, 5 runs (16 k-points): from 4.6 min (63 atoms, 5 steps) to 65 min (63 atoms, spin-polarised, 5 steps) on 16 vCPUs, summing to 1.8 h.", "r²SCAN single point, 4 runs (63 atoms, 16 k-points, spin-polarised): 14 to 41 min each on 32 vCPUs, summing to 98 min.", "r²SCAN single point, 2 runs (16 atoms): 21 s (64 k-points) and 37 s (180 k-points) on 4 vCPUs (Intel Xeon).", "r²SCAN single point, 3 runs (63 atoms, spin-polarised): from 6.6 min (16 k-points) to 86 min (45 k-points) on 16 vCPUs, summing to 1.9 h.", "r²SCAN single point, with its SCF unconverged, 2 runs (63 atoms, 16 k-points, spin-polarised): 16 to 23 min each on 16 vCPUs (AMD EPYC).", "Together these used 122 vCPU-hours.", "Its runs, timed or not, include those on the perfect crystal, but not any shared ones behind its element's energy."]}}